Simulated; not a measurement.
{"material": "amorphous SiO₂/largely crystalline HfO₂ with an oxide layer of 75% Nb and 25% Sr", "family": "dipole layers between amorphous silica and largely crystalline hafnia", "design": {"dopant": "Sr", "codopant": "Nb", "share": 75}, "added_cations_1e14_per_cm2": {"Nb": 5.44, "Sr": 1.81}, "method": "Learned potentials made this structure. NEP89 quenched the two films, and PET-MAD relaxed them, and then, with every mass set to 25 u, melted the middle of the stack at 5000 K, held it at 3200 K for 4.5 ps, cooled it to 1400 K in 9 ps and then to 100 K, and relaxed it. r²SCAN at 500 eV (PAW, Γ point, dipole correction) then relaxed it for up to 12 steps, towards 0.12 eV/Å. Atoms tagged 0 stayed where the potentials put them, and those tagged 2 moved as one body. The undoped stacks' and crystalline oxides' values were calculated beforehand in the DFT code, with the same PAW files. A threshold shift is the vacuum step of a blank, which is the same stack with a layer of HfO₂, less this stack's.", "check_against_measurements": "This method missed its check: for six elements, differences between mean shifts were 0.32 V off, where 0.25 was allowed and predicting no change gives 0.44. That supports a large change's direction, and not its size. The other quantities are unchecked. No measured shift was compared for Nb. Measured with Sr alone, in other stacks: the most negative of five caps of unknown dose (Kirsch et al., Applied Physics Letters, 2008), whose shifts were 0.25 to 0.6 V in size (Sivasubramani et al., VLSI Symposium 2007).", "limits": "There is no silicon channel, gate metal or fixed charge, and the layer was put at the interface by hand. The potentials have no explicit long-range electrostatics. PET-MAD's energies favour large dipoles more than r²SCAN's do, so it probably exaggerates differences between layers. The slab's free faces can set its gap. The melt's height is fixed by an assumed volume for each oxide, which the added thickness mostly repeats.", "note": "This is one small glass. Its step scatters from glass to glass by 0.6 to 1.2 V, depending on the layer, so only the mean of many is a prediction. A state's shares are as the DFT code divides it among the atoms, and another division would give other shares.", "zero_of_the_shifts": "The blank only adds HfO₂ to HfO₂, which should shift nothing, yet its vacuum step lies 0.26 ± 0.05 V from that of the stack with no layer, for an unknown cause. So the zero of these shifts is unsure by about that much, and those from the blank were mostly more negative than the measured ones.", "threshold_shift_of_all_cells_V": {"mean": -0.516, "standard_error": 0.071, "cells": 128, "mean_from_the_stack_with_no_layer": -0.252}, "r2SCAN": {"vacuum_step_hafnia_less_silica_eV": -1.123, "slab_gap_eV": 3.083, "highest_filled_state_shares": {"O": 0.95, "Si": 0.02, "Hf": 0.01, "Nb": 0.01, "Sr": 0.0}, "lowest_empty_state_shares": {"O": 0.34, "Si": 0.04, "Hf": 0.0, "Nb": 0.62, "Sr": 0.0}, "threshold_shift_V": 0.033, "largest_force_left_eV_per_angstrom": 0.053, "dopants": {"Nb": {"effective_coordination_number": 4.88, "oxygen_bond_angstrom": 1.944, "share_of_its_oxygens_on_Si": 0.24, "share_of_its_oxygens_on_Hf": 0.66}, "Sr": {"effective_coordination_number": 5.93, "oxygen_bond_angstrom": 2.561, "share_of_its_oxygens_on_Si": 0.25, "share_of_its_oxygens_on_Hf": 0.75}}, "Si_O_Si_bridges": 42, "oxygens_on_one_Si": 12, "O_O_bonds": 0}, "structure_from_the_learned_potentials": {"cell_angstrom": [10.5, 10.5, 30.0], "elements": "O O O Si O O Si Si O O O O O O Si O O Si Si O O O Si O O Si Si Si Si O O O Si Si O O O O O O O O O Si O Si O O O O O O Si Si Si O Si O Si O Si O O Si O Si Si O O O O O O O Hf Hf O O O Hf O O O Hf O Hf Hf O O O O Hf O Hf O O Hf O Hf O Hf O O Hf O Hf O O O O O O Hf O O O O Hf Hf Hf O O O O O Hf O Hf O O O Hf Hf Hf O O Hf O Hf O O O O O O O O Nb O Nb Nb Nb Nb Sr Nb O Sr O O O O O O O O O O O O", "tags": "0101010001001100011110011111000000101000011100110011001110000000111100112121111221111222211111112111122221221222211122112221111212112112212211211111111111111111111111111", "positions_angstrom": [[1.491, 1.993, 9.001], [3.769, 1.513, 10.036], [9.067, 2.102, 5.495], [6.809, 8.85, 10.822], [9.126, 8.83, 7.652], [4.53, 4.43, 13.878], [10.117, 4.784, 8.376], [3.852, 3.66, 6.664], [1.049, 8.034, 7.719], [5.411, 8.5, 10.1], [8.272, 7.332, 5.652], [5.706, 0.946, 8.222], [7.292, 2.018, 10.209], [0.205, 10.116, 9.317], [5.2, 6.271, 7.278], [8.322, 10.027, 5.457], [3.523, 3.583, 8.224], [0.26, 0.032, 10.884], [5.927, 4.991, 13.088], [2.147, 3.522, 10.663], [10.005, 6.982, 12.546], [2.605, 4.09, 5.751], [10.39, 8.672, 8.655], [1.886, 7.818, 12.996], [10.405, 3.519, 16.042], [6.82, 2.36, 11.777], [9.486, 7.912, 11.326], [0.688, 2.86, 10.192], [1.323, 4.971, 6.126], [8.034, 4.657, 5.848], [4.728, 7.453, 6.272], [4.507, 6.543, 8.726], [7.152, 0.854, 8.973], [3.943, 8.838, 6.568], [2.623, 3.239, 15.235], [4.949, 4.838, 6.574], [10.239, 4.17, 9.896], [9.481, 3.463, 7.672], [6.614, 1.457, 5.776], [8.233, 0.871, 7.754], [0.058, 4.29, 5.386], [7.392, 10.003, 9.822], [9.376, 6.194, 16.538], [4.085, 7.959, 9.39], [1.112, 4.947, 7.754], [1.286, 8.006, 6.107], [0.012, 1.644, 11.064], [1.788, 10.178, 11.456], [4.82, 10.1, 6.142], [6.773, 6.34, 7.539], [7.56, 2.027, 13.185], [10.287, 7.64, 9.922], [9.26, 3.594, 6.055], [5.319, 1.043, 6.631], [2.885, 2.723, 9.405], [6.576, 9.24, 12.346], [2.581, 8.737, 11.902], [9.29, 6.03, 7.737], [9.034, 8.709, 6.028], [0.013, 8.662, 5.378], [8.076, 6.075, 6.656], [2.578, 8.879, 5.718], [1.52, 6.485, 5.629], [8.101, 0.973, 6.131], [2.932, 7.928, 10.544], [3.864, 2.99, 14.27], [0.565, 7.211, 13.803], [1.939, 4.184, 17.479], [3.565, 8.89, 8.147], [4.25, 2.17, 6.235], [1.071, 1.158, 14.486], [9.783, 9.511, 11.684], [6.989, 5.432, 23.915], [0.348, 5.749, 18.772], [4.277, 5.67, 24.015], [4.62, 9.79, 20.111], [8.439, 7.574, 19.724], [6.176, 0.289, 20.612], [6.224, 4.125, 20.521], [4.393, 1.767, 24.054], [8.301, 0.318, 24.057], [2.676, 3.852, 20.609], [6.082, 6.32, 16.92], [6.856, 7.426, 18.454], [3.234, 2.194, 12.944], [7.058, 7.36, 23.229], [1.494, 3.626, 22.446], [5.355, 7.382, 24.448], [0.074, 3.55, 24.034], [0.429, 8.65, 18.684], [0.572, 10.449, 16.891], [10.209, 8.612, 16.708], [0.977, 5.895, 14.708], [1.61, 0.004, 18.697], [8.478, 1.335, 21.716], [7.79, 5.334, 18.665], [9.651, 9.14, 23.85], [0.36, 7.291, 20.788], [4.358, 5.406, 20.175], [7.108, 3.597, 16.459], [9.577, 1.894, 20.076], [8.117, 8.118, 24.622], [8.404, 6.242, 22.084], [9.267, 5.169, 23.609], [5.784, 2.016, 22.622], [6.722, 3.609, 18.476], [2.807, 2.176, 22.973], [4.987, 5.457, 22.2], [0.835, 10.312, 20.632], [2.422, 5.082, 23.452], [3.071, 0.059, 24.214], [8.576, 9.073, 22.14], [6.479, 3.938, 22.467], [4.632, 3.832, 18.592], [3.46, 9.649, 21.846], [6.37, 10.168, 14.857], [10.35, 6.829, 24.095], [4.266, 8.996, 23.684], [2.817, 2.883, 18.822], [7.576, 5.522, 15.871], [4.724, 3.717, 24.529], [5.585, 0.077, 24.175], [8.112, 3.357, 23.513], [7.934, 2.069, 18.811], [5.491, 7.031, 19.836], [9.35, 5.714, 20.187], [6.076, 1.245, 17.257], [9.478, 1.861, 23.392], [3.276, 6.155, 18.554], [0.299, 0.412, 24.002], [1.438, 7.108, 16.964], [6.948, 1.61, 15.128], [6.921, 0.177, 22.549], [9.73, 8.962, 20.445], [0.851, 1.976, 19.029], [2.97, 7.41, 23.91], [1.78, 0.28, 22.481], [9.176, 3.763, 20.444], [1.386, 6.887, 22.703], [5.891, 8.831, 22.281], [0.442, 1.96, 21.88], [0.176, 5.17, 22.037], [0.928, 8.856, 22.818], [7.441, 7.393, 14.836], [5.567, 1.255, 11.919], [3.421, 0.878, 19.581], [10.48, 8.341, 14.781], [6.115, 8.33, 14.031], [4.58, 8.119, 15.052], [1.832, 7.151, 19.179], [3.818, 0.887, 11.816], [7.546, 0.22, 17.874], [0.564, 5.286, 16.647], [4.387, 10.233, 16.346], [1.179, 2.018, 15.963], [8.415, 0.804, 16.34], [3.741, 6.036, 16.059], [5.673, 6.565, 12.876], [5.942, 9.32, 18.363], [4.962, 1.993, 14.875], [3.864, 9.573, 12.483], [2.938, 8.887, 18.892], [2.628, 1.367, 17.221], [7.162, 4.785, 14.096], [7.943, 7.678, 10.903], [8.265, 8.819, 17.329], [8.962, 10.465, 19.321], [2.732, 6.651, 20.924], [6.196, 3.888, 11.852]]}, "structure_after_r2SCAN": {"cell_angstrom": [10.5, 10.5, 30.0], "elements": "O O O Si O O Si Si O O O O O O Si O O Si Si O O O Si O O Si Si Si Si O O O Si Si O O O O O O O O O Si O Si O O O O O O Si Si Si O Si O Si O Si O O Si O Si Si O O O O O O O Hf Hf O O O Hf O O O Hf O Hf Hf O O O O Hf O Hf O O Hf O Hf O Hf O O Hf O Hf O O O O O O Hf O O O O Hf Hf Hf O O O O O Hf O Hf O O O Hf Hf Hf O O Hf O Hf O O O O O O O O Nb O Nb Nb Nb Nb Sr Nb O Sr O O O O O O O O O O O O", "tags": "0101010001001100011110011111000000101000011100110011001110000000111100112121111221111222211111112111122221221222211122112221111212112112212211211111111111111111111111111", "positions_angstrom": [[1.491, 1.993, 9.001], [3.771, 1.488, 9.951], [9.067, 2.102, 5.495], [6.825, 8.865, 10.741], [9.126, 8.83, 7.652], [4.334, 4.518, 13.564], [10.117, 4.784, 8.376], [3.852, 3.66, 6.664], [1.049, 8.034, 7.719], [5.428, 8.552, 10.014], [8.272, 7.332, 5.652], [5.706, 0.946, 8.222], [7.292, 2.078, 10.118], [0.216, 10.113, 9.31], [5.2, 6.271, 7.278], [8.322, 10.027, 5.457], [3.523, 3.583, 8.224], [0.273, 0.022, 10.879], [5.738, 5.151, 12.832], [2.153, 3.534, 10.643], [10.003, 6.914, 12.432], [2.605, 4.09, 5.751], [10.39, 8.672, 8.655], [1.932, 7.775, 12.897], [10.26, 3.637, 15.884], [6.787, 2.538, 11.638], [9.466, 7.901, 11.275], [0.691, 2.858, 10.196], [1.323, 4.971, 6.126], [8.034, 4.657, 5.848], [4.728, 7.453, 6.272], [4.507, 6.543, 8.726], [7.152, 0.854, 8.973], [3.943, 8.838, 6.568], [2.413, 3.261, 14.912], [4.949, 4.838, 6.574], [10.242, 4.169, 9.895], [9.481, 3.463, 7.672], [6.614, 1.457, 5.776], [8.233, 0.871, 7.754], [0.058, 4.29, 5.386], [7.454, 10.007, 9.775], [9.346, 6.418, 16.215], [4.098, 7.96, 9.366], [1.112, 4.947, 7.754], [1.286, 8.006, 6.107], [0.02, 1.633, 11.057], [1.811, 10.152, 11.416], [4.82, 10.1, 6.142], [6.773, 6.34, 7.539], [7.567, 2.286, 13.029], [10.27, 7.62, 9.885], [9.26, 3.594, 6.055], [5.319, 1.043, 6.631], [2.879, 2.723, 9.395], [6.586, 9.395, 12.207], [2.618, 8.73, 11.844], [9.29, 6.03, 7.737], [9.034, 8.709, 6.028], [0.013, 8.662, 5.378], [8.076, 6.075, 6.656], [2.578, 8.879, 5.718], [1.52, 6.485, 5.629], [8.101, 0.973, 6.131], [2.945, 7.915, 10.495], [3.72, 3.076, 14.031], [0.574, 7.221, 13.641], [1.95, 4.349, 17.152], [3.565, 8.89, 8.147], [4.25, 2.17, 6.235], [0.712, 1.318, 14.141], [9.789, 9.485, 11.655], [6.969, 5.604, 23.535], [0.314, 5.863, 18.448], [4.257, 5.842, 23.635], [4.617, 9.896, 19.759], [8.405, 7.737, 19.366], [6.16, 0.442, 20.21], [6.188, 4.293, 20.141], [4.374, 1.939, 23.674], [8.281, 0.49, 23.677], [2.673, 4.002, 20.223], [6.027, 6.426, 16.613], [6.811, 7.569, 18.113], [3.16, 2.125, 12.769], [7.038, 7.532, 22.848], [1.475, 3.798, 22.066], [5.335, 7.554, 24.068], [0.055, 3.722, 23.654], [0.382, 8.808, 18.335], [0.478, 10.584, 16.547], [10.122, 8.67, 16.407], [0.993, 5.915, 14.524], [1.561, 0.154, 18.331], [8.462, 1.49, 21.341], [7.752, 5.489, 18.297], [9.631, 9.312, 23.47], [0.339, 7.462, 20.418], [4.31, 5.568, 19.803], [7.136, 3.726, 16.127], [9.56, 2.068, 19.716], [8.098, 8.29, 24.241], [8.384, 6.414, 21.704], [9.247, 5.341, 23.229], [5.764, 2.188, 22.241], [6.673, 3.733, 18.143], [2.788, 2.348, 22.593], [4.967, 5.629, 21.82], [0.796, 10.486, 20.265], [2.403, 5.254, 23.072], [3.052, 0.231, 23.834], [8.556, 9.245, 21.76], [6.459, 4.11, 22.087], [4.595, 3.978, 18.219], [3.432, 9.813, 21.47], [6.285, 10.341, 14.654], [10.33, 7.001, 23.714], [4.246, 9.168, 23.304], [2.82, 2.99, 18.455], [7.54, 5.702, 15.568], [4.704, 3.889, 24.149], [5.565, 0.249, 23.795], [8.092, 3.529, 23.133], [7.911, 2.225, 18.487], [5.431, 7.246, 19.495], [9.299, 5.873, 19.829], [6.026, 1.476, 17.027], [9.458, 2.033, 23.011], [3.258, 6.325, 18.193], [0.279, 0.584, 23.622], [1.39, 7.255, 16.688], [6.899, 1.893, 14.943], [6.901, 0.349, 22.169], [9.702, 9.12, 20.082], [0.824, 2.139, 18.662], [2.95, 7.582, 23.53], [1.76, 0.452, 22.101], [9.11, 3.924, 20.097], [1.367, 7.059, 22.323], [5.872, 9.003, 21.901], [0.422, 2.141, 21.501], [0.153, 5.334, 21.644], [0.909, 9.028, 22.437], [7.364, 7.562, 14.576], [5.589, 1.387, 11.85], [3.413, 1.001, 19.186], [10.487, 8.433, 14.503], [6.018, 8.557, 13.88], [4.492, 8.31, 14.908], [1.797, 7.316, 18.814], [3.892, 0.854, 11.712], [7.485, 0.371, 17.6], [0.514, 5.356, 16.416], [4.324, 10.428, 16.13], [0.957, 2.058, 15.658], [8.344, 0.978, 16.059], [3.657, 6.2, 15.714], [5.462, 6.721, 12.642], [5.893, 9.484, 18.006], [4.882, 2.188, 14.687], [3.914, 9.543, 12.421], [2.892, 9.029, 18.544], [2.528, 1.479, 16.859], [6.969, 4.955, 13.847], [7.92, 7.669, 10.866], [8.188, 8.974, 17.011], [8.958, 10.633, 18.953], [2.699, 6.792, 20.558], [6.082, 4.029, 11.613]]}, "run_times": ["melt and quench of 2 cells with the learned potential PET-MAD, 64 runs (169 atoms): 2,205 to 4,944 s each on 4 vCPUs (AMD EPYC, Intel Xeon).", "r²SCAN relaxation, 128 runs (169 atoms): 111 to 1,099 s each on 16 vCPUs (AMD EPYC, Intel Xeon).", "HSE06 single point, 4 runs (169 atoms): 455 to 618 s each on 16 vCPUs (AMD EPYC)."]}